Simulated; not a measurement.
{"series": "Ions by the loss of allyl from Ru(allyl)X, in the gas", "what_changes": "the ligand X", "about": "These values are gathered from the members' own records, and the series may have further members that aren't given here. A pair of members is compared in the methods that have both. The methods disagree on it if two put it in opposite orders, each by more than any stated margin, and it's otherwise too close to tell if one is within that margin. Signs are counted likewise. A percentage is null where the mean size is within the margin. Agreement between methods doesn't show that they're right.", "quantities": [{"quantity": "the threshold at 0 K of dissociative attachment, with the electron on what is lost, in eV", "methods_and_checks": ["A threshold is the least energy that an electron has to bring for the parts at rest, with no barrier or resonance calculated, and a negative one means that the step gives out energy. Single points in PySCF, in a triple-zeta basis with diffuse functions (quadruple zeta for CCSD(T)), on ωB97X-D3(BJ) structures, with a shared spin–orbit shift and, unless the value is vertical, zero-point energy. A member may never have been made. Each ion has the lowest form that any start reached. Other isomers weren't searched for, and may lie lower. Thresholds of attachment aren't checked against measurements."], "members": [{"member": "e⁻ + RuCp(allyl) → RuCp + allyl⁻ (X = Cp)", "ωB97M-V": 3.3, "PBE0-D3(BJ)": 3.4, "r²SCAN-D4": 3.52, "B2GP-PLYP-D3(BJ)": 3.63}, {"member": "e⁻ + Ru(allyl)2 → Ru(allyl) + allyl⁻ (X = allyl, allyl)", "note": "The triplet of Ru(allyl)2 lies too close to its singlet to be sure of its spin.", "ωB97M-V": 2.57, "PBE0-D3(BJ)": 2.66, "r²SCAN-D4": 2.81, "B2GP-PLYP-D3(BJ)": 2.87, "CCSD(T)": 2.9}, {"member": "e⁻ + Ru(allyl)Br → RuBr + allyl⁻ (X = Br)", "note": "ωB97M-V is 0.40 eV from CCSD(T) for this value, so the main value is unsure.", "ωB97M-V": 2.39, "PBE0-D3(BJ)": 2.64, "r²SCAN-D4": 2.85, "B2GP-PLYP-D3(BJ)": 2.76, "CCSD(T)": 2.79}, {"member": "e⁻ + Ru(allyl)I → RuI + allyl⁻ (X = I)", "ωB97M-V": 2.45, "PBE0-D3(BJ)": 2.73, "r²SCAN-D4": 2.87, "B2GP-PLYP-D3(BJ)": 2.81, "CCSD(T)": 2.79}], "agreement": {"margin": 0.05, "all methods": {"on_each_member's_sign": {"agree": 4, "disagree": 0}, "on_each_pair's_order": {"agree": 3, "disagree": 1, "too_close_to_tell": 2}}, "PBE0-D3(BJ) against ωB97M-V": {"on_each_member's_sign": {"agree": 4, "disagree": 0}, "on_each_pair's_order": {"agree": 4, "disagree": 1, "too_close_to_tell": 1}, "mean_difference": 0.18, "mean_absolute_difference_as_percent_of_the_mean_size": 6.7, "mean_absolute_difference_in_changes_between_members_as_percent_of_their_mean_size": 25.3}, "r²SCAN-D4 against ωB97M-V": {"on_each_member's_sign": {"agree": 4, "disagree": 0}, "on_each_pair's_order": {"agree": 3, "disagree": 1, "too_close_to_tell": 2}, "mean_difference": 0.335, "mean_absolute_difference_as_percent_of_the_mean_size": 12.5, "mean_absolute_difference_in_changes_between_members_as_percent_of_their_mean_size": 31.6}, "B2GP-PLYP-D3(BJ) against ωB97M-V": {"on_each_member's_sign": {"agree": 4, "disagree": 0}, "on_each_pair's_order": {"agree": 5, "disagree": 0, "too_close_to_tell": 1}, "mean_difference": 0.34, "mean_absolute_difference_as_percent_of_the_mean_size": 12.7, "mean_absolute_difference_in_changes_between_members_as_percent_of_their_mean_size": 8.4}, "CCSD(T) against ωB97M-V": {"on_each_member's_sign": {"agree": 3, "disagree": 0}, "on_each_pair's_order": {"agree": 2, "disagree": 0, "too_close_to_tell": 1}, "mean_difference": 0.357, "mean_absolute_difference_as_percent_of_the_mean_size": 14.4, "mean_absolute_difference_in_changes_between_members_as_percent_of_their_mean_size": 38.9}}}, {"quantity": "the threshold at 0 K of dissociative ionisation, in eV", "methods_and_checks": ["A threshold is the least energy that an electron has to bring for the parts at rest, with no barrier or resonance calculated, and a negative one means that the step gives out energy. Single points in PySCF, in a triple-zeta basis with diffuse functions (quadruple zeta for CCSD(T)), on ωB97X-D3(BJ) structures, with a shared spin–orbit shift and, unless the value is vertical, zero-point energy. A member may never have been made. Each ion has the lowest form that any start reached. Other isomers weren't searched for, and may lie lower. The check that follows covers only the members that are marked as within it. On 16 measured thresholds of dissociative ionisation (of halomethanes, three hydrides and three carbonyls), ωB97M-V is off by a mean of 0.25 eV (2.1%), which passes the limit of 3% that was set beforehand, as do its trends."], "members": [{"member": "e⁻ + RuCp(allyl) → RuCp⁺ + allyl + 2 e⁻ (X = Cp)", "ωB97M-V": 9.53, "PBE0-D3(BJ)": 9.53, "r²SCAN-D4": 9.6, "B2GP-PLYP-D3(BJ)": 9.7}, {"member": "e⁻ + Ru(allyl)2 → Ru(allyl)⁺ + allyl + 2 e⁻ (X = allyl, allyl)", "note": "ωB97M-V is 0.43 eV from CCSD(T) for this value, so the main value is unsure. CCSD(T) is unsure, since its triples move it by 0.71 eV for this value. Its own record has more doubts.", "ωB97M-V": 9.55, "PBE0-D3(BJ)": 9.55, "r²SCAN-D4": 9.67, "B2GP-PLYP-D3(BJ)": 9.97, "CCSD(T)": 9.98}, {"member": "e⁻ + Ru(allyl)Br → RuBr⁺ + allyl + 2 e⁻ (X = Br)", "ωB97M-V": 11.11, "PBE0-D3(BJ)": 11.1, "r²SCAN-D4": 11.14, "B2GP-PLYP-D3(BJ)": 11.31, "CCSD(T)": 11.31}, {"member": "e⁻ + Ru(allyl)I → RuI⁺ + allyl + 2 e⁻ (X = I)", "ωB97M-V": 10.93, "PBE0-D3(BJ)": 10.87, "r²SCAN-D4": 10.87, "B2GP-PLYP-D3(BJ)": 11.06, "CCSD(T)": 11.03}], "agreement": {"margin": 0.05, "all methods": {"on_each_member's_sign": {"agree": 4, "disagree": 0}, "on_each_pair's_order": {"agree": 5, "disagree": 0, "too_close_to_tell": 1}}, "PBE0-D3(BJ) against ωB97M-V": {"on_each_member's_sign": {"agree": 4, "disagree": 0}, "on_each_pair's_order": {"agree": 5, "disagree": 0, "too_close_to_tell": 1}, "mean_difference": -0.0175, "mean_absolute_difference_as_percent_of_the_mean_size": 0.2, "mean_absolute_difference_in_changes_between_members_as_percent_of_their_mean_size": 3.1}, "r²SCAN-D4 against ωB97M-V": {"on_each_member's_sign": {"agree": 4, "disagree": 0}, "on_each_pair's_order": {"agree": 5, "disagree": 0, "too_close_to_tell": 1}, "mean_difference": 0.04, "mean_absolute_difference_as_percent_of_the_mean_size": 0.7, "mean_absolute_difference_in_changes_between_members_as_percent_of_their_mean_size": 9.5}, "B2GP-PLYP-D3(BJ) against ωB97M-V": {"on_each_member's_sign": {"agree": 4, "disagree": 0}, "on_each_pair's_order": {"agree": 5, "disagree": 0, "too_close_to_tell": 1}, "mean_difference": 0.23, "mean_absolute_difference_as_percent_of_the_mean_size": 2.2, "mean_absolute_difference_in_changes_between_members_as_percent_of_their_mean_size": 14.7}, "CCSD(T) against ωB97M-V": {"on_each_member's_sign": {"agree": 3, "disagree": 0}, "on_each_pair's_order": {"agree": 3, "disagree": 0}, "mean_difference": 0.243, "mean_absolute_difference_as_percent_of_the_mean_size": 2.3, "mean_absolute_difference_in_changes_between_members_as_percent_of_their_mean_size": 21.2}}}, {"quantity": "the threshold at 0 K of dissociative attachment, with the electron on what remains, in eV", "methods_and_checks": ["A threshold is the least energy that an electron has to bring for the parts at rest, with no barrier or resonance calculated, and a negative one means that the step gives out energy. Single points in PySCF, in a triple-zeta basis with diffuse functions (quadruple zeta for CCSD(T)), on ωB97X-D3(BJ) structures, with a shared spin–orbit shift and, unless the value is vertical, zero-point energy. A member may never have been made. Each ion has the lowest form that any start reached. Other isomers weren't searched for, and may lie lower. Thresholds of attachment aren't checked against measurements."], "members": [{"member": "e⁻ + RuCp(allyl) → RuCp⁻ + allyl (X = Cp)", "note": "The methods disagree on the spin of RuCp⁻: in CCSD(T) the triplet, at the neutral's structure, is 0.06 eV below the relaxed quintet that is given, in electronic energy. The methods disagree on the spin of RuCp⁻: the triplet is lower in B2GP-PLYP-D3(BJ), by up to 0.09 eV. The relaxed RuCp⁻ is taken as the quintet in every method.", "ωB97M-V": 3.31, "PBE0-D3(BJ)": 3.25, "r²SCAN-D4": 3.16, "B2GP-PLYP-D3(BJ)": 3.71}, {"member": "e⁻ + Ru(allyl)2 → Ru(allyl)⁻ + allyl (X = allyl, allyl)", "note": "The triplet of Ru(allyl)2 lies too close to its singlet to be sure of its spin. The triplet of Ru(allyl)⁻ lies too close to its singlet to be sure of its spin. Its own record has more doubts.", "ωB97M-V": 2.78, "PBE0-D3(BJ)": 2.69, "r²SCAN-D4": 2.66, "B2GP-PLYP-D3(BJ)": 3.0, "CCSD(T)": 2.92}, {"member": "e⁻ + Ru(allyl)Br → RuBr⁻ + allyl (X = Br)", "ωB97M-V": 1.61, "PBE0-D3(BJ)": 1.69, "r²SCAN-D4": 1.66, "B2GP-PLYP-D3(BJ)": 1.82, "CCSD(T)": 1.68}, {"member": "e⁻ + Ru(allyl)I → RuI⁻ + allyl (X = I)", "ωB97M-V": 1.48, "PBE0-D3(BJ)": 1.57, "r²SCAN-D4": 1.55, "B2GP-PLYP-D3(BJ)": 1.72, "CCSD(T)": 1.59}], "agreement": {"margin": 0.05, "all methods": {"on_each_member's_sign": {"agree": 4, "disagree": 0}, "on_each_pair's_order": {"agree": 6, "disagree": 0}}, "PBE0-D3(BJ) against ωB97M-V": {"on_each_member's_sign": {"agree": 4, "disagree": 0}, "on_each_pair's_order": {"agree": 6, "disagree": 0}, "mean_difference": 0.005, "mean_absolute_difference_as_percent_of_the_mean_size": 3.5, "mean_absolute_difference_in_changes_between_members_as_percent_of_their_mean_size": 10.2}, "r²SCAN-D4 against ωB97M-V": {"on_each_member's_sign": {"agree": 4, "disagree": 0}, "on_each_pair's_order": {"agree": 6, "disagree": 0}, "mean_difference": -0.0375, "mean_absolute_difference_as_percent_of_the_mean_size": 4.2, "mean_absolute_difference_in_changes_between_members_as_percent_of_their_mean_size": 12.5}, "B2GP-PLYP-D3(BJ) against ωB97M-V": {"on_each_member's_sign": {"agree": 4, "disagree": 0}, "on_each_pair's_order": {"agree": 6, "disagree": 0}, "mean_difference": 0.268, "mean_absolute_difference_as_percent_of_the_mean_size": 11.7, "mean_absolute_difference_in_changes_between_members_as_percent_of_their_mean_size": 8.9}, "CCSD(T) against ωB97M-V": {"on_each_member's_sign": {"agree": 3, "disagree": 0}, "on_each_pair's_order": {"agree": 3, "disagree": 0}, "mean_difference": 0.107, "mean_absolute_difference_as_percent_of_the_mean_size": 5.5, "mean_absolute_difference_in_changes_between_members_as_percent_of_their_mean_size": 5.4}}}]}